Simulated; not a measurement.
{"formula": "Ca8ZnAl2", "space_group": "C2/m", "property": "magnetic moments under pressure", "method": {"name": "r²SCAN, from cells of slightly less and more volume with the shape and atoms relaxed, at 0 K", "program": "dft", "known_error": "In our tests of r²SCAN on three strongly magnetic metals, the net moment's fall with pressure was within 12% of the measured one in two of them, but three times too small in YFe₂, and in 29 crystals whose d ln m/d ln V was 1 or more, another meta-GGA found no magnetic order in half, and typically differed by a factor of two in the rest."}, "caution": "Some of these results are doubtful; see the notes after them.", "values": {"log_moment_slope_with_log_volume": null, "hydrostatic_bulk_modulus_GPa": 25.5}, "structure": {"cell": {"a": 18.866, "b": 5.353, "c": 7.445, "beta": 109.94}, "sites": [["Ca", "4i", 0.0982, 0, 0.4433], ["Ca", "4i", 0.1638, 0, 0.9541], ["Ca", "4i", 0.2967, 0, 0.7012], ["Ca", "4i", 0.4743, 0, 0.2144], ["Zn", "2a", 0, 0, 0], ["Al", "4i", 0.3205, 0, 0.3021]], "relaxed_in": "r²SCAN", "starting_structure": "a calculated one from the Alexandria database"}, "ground_state": {"method": "r²SCAN", "program": "dft", "energy_above_hull_meV_per_atom": 10, "magnetic_order": "ferromagnetic", "kind_of_order_is_decided_in_this_method": false}, "notes_on_the_results": {"notes": ["With 2% less and more volume (steps of 0.02 in ln V), and the shape and atoms relaxed, in the same magnetic order, the pressure changes by +0.53 and −0.49 GPa, which is a bulk modulus of 25.5 GPa. Each 1% of volume changes a by 0.44%, b by 0.19% and c by 0.33%, and the angles too.", "The integral of the spin density's size, which is 0.08 μB per atom, changes by −0.70% when squeezed and by +2.07% when stretched. Those make no single slope, as where the spin state changes. The squeezed side alone gives a d ln m/d ln V of 0.35 and the stretched side 1.04, and neither counts as a result.", "The remaining notes are on the crystal's structure and ground state.", "The magnetic order is undecided, since the lowest states are too close to rank with confidence. DFT often gives a metal weak moments that the real one lacks, so this one's may not be real."]}, "run_times": {"this_property": ["r²SCAN relaxation in a fixed cell, 9 runs (11 atoms, 243 k-points, spin-polarised): from 53 s (2 steps) to 1.9 min (4 steps) on 16 vCPUs (AMD EPYC), summing to 12 min."]}}